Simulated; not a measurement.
{"formula": "Sr2NiPt3Al4", "space_group": "P-4m2", "property": "surface energy and work function", "of": {"face": "(0 0 1)", "terminations": ["half a plane of Sr, with Al at 1.29 Å beneath it as cut", "half a plane of Sr, with Pt at 1.29 Å beneath it as cut"]}, "method": {"name": "r²SCAN on a slab", "program": "dft", "known_error": "In our r²SCAN tests, work functions were 0.2 eV too low on average and up to 0.7 (37 faces of 16 crystals), and five elements' mean surface energies within 21% of measurement; compounds' are untested."}, "notes": ["The slab has no spin, so any moment that Ni would take up at the face is left out.", "The surface stress is rough: in our test on one face of a metal, it went from 0.8 to 1.9 N/m with the mesh and the thickness.", "The cut leaves half of one plane on each side, and a face that ends in a whole plane can have very different values.", "The cut breaks 21.0 Sr–Al (3.34 to 3.42 Å), 15.8 Sr–Pt (3.28 to 3.34 Å), 5.3 Pt–Al (2.58 Å) and 5.3 Sr–Ni (3.28 Å) bonds per nm², for the two new faces together.", "The slab's two sides differ, so its energy and stress are their means, and any pair of numbers is in the order of the terminations.", "The slab is bare and stoichiometric. A learned potential (PET-OMat) chose its cut and starting positions, from which r²SCAN relaxed it, with its middle held. A reconstruction may have been missed, and no other thickness was tried.", "The values leave out spin–orbit coupling."], "values": {"mean_surface_energy_J_per_m2": 1.17, "work_function_eV": [2.09, 2.25], "mean_tensile_surface_stress_averaged_over_directions_N_per_m": 1.3, "outer_atoms_move_out_from_slab_middle_A": [{"Sr": -0.09}, {"Sr": -0.1}]}, "structure": {"cell": {"a": 4.36, "c": 10.163}, "sites": [["Sr", "2g", 0, 0.5, 0.2412], ["Ni", "1a", 0, 0, 0], ["Pt", "1b", 0.5, 0.5, 0], ["Pt", "2g", 0, 0.5, 0.6318], ["Al", "1c", 0.5, 0.5, 0.5], ["Al", "1d", 0, 0, 0.5], ["Al", "2g", 0, 0.5, 0.8855]], "relaxed_in": "r²SCAN", "starting_structure": "a calculated one from the Alexandria database", "slab": {"atoms": 40, "thickness_A": 20.3, "surface_cell": {"a": 6.17, "b": 6.17, "gamma": 90.0}}}, "ground_state": {"method": "r²SCAN", "program": "dft", "energy_above_hull_meV_per_atom": 52, "magnetic_order": "none"}, "notes_on_the_results": {"notes": ["Another cut of this face gives 1.12 J/m², as the mean of its two sides."]}, "run_times": {"this_property": ["The learned potential PET-OMat, first guess at the structure, which DFT may not use (10 atoms): 6 s on 4 vCPUs (Intel Xeon).", "The learned potential PET-OMat, screening and relaxations of candidate slabs, 3 runs (at most 112 atoms): from 24 s (1 face) to 3.9 min (13 faces) on 16 vCPUs (AMD EPYC), summing to 5.2 min.", "r²SCAN relaxation in a fixed cell, 6 runs (cell with vacuum): from 36 s (20 atoms, 81 k-points, 4 steps) to 3.5 min (60 atoms, 20 k-points, 5 steps) on 16 vCPUs, summing to 11 min.", "r²SCAN single point, 11 runs: from 15 s (10 atoms, 1,183 k-points) to 2.8 min (60 atoms, 35 k-points, cell with vacuum) on 16 vCPUs, summing to 13 min.", "Together these used 7.6 vCPU-hours.", "These runs were for 6 cuts of its faces together."]}}